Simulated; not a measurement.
{"formula": "CeMgPdSi2", "space_group": "I-4m2", "property": "relaxed structure and formation energy", "method": {"name": "r²SCAN", "program": "dft", "known_error": "On alloys and other crystals with few anions or none in our tests, it missed measured formation enthalpies by 0.05 eV per atom and volumes by 1.5% on average. Its competing phases and elements may have used any of our builds. Put on one zero, their energies agreed within 0.13 meV per atom in nine of ten, but about one magnetic run in fifty ended in another state."}, "notes": ["A learned potential took the relaxation's first steps, and DFT finished it. No distortion of lower symmetry was looked for, except any that an order of spins or orbitals brings, so the crystal may be unstable against one.", "The hull is built from a list of measured and predicted phases of these elements, in the same method. Most of those were relaxed by a learned potential and then loosely by DFT, which in a few left the potential's cell as it was.", "In our tests the cohesive energies of 22 transition metals missed by 0.4 eV per atom on average, and a compound carries its elements' errors in proportion.", "The states at the Fermi level are averaged over about 0.1 eV.", "Our list of phases has no other structure of this formula, so none was compared.", "r²SCAN leaves the 4f electron of trivalent Ce at the Fermi level, which can make an insulator a metal. A partly filled 4f shell has several states in r²SCAN, and a calculation can end in one that is up to 0.1 eV per atom above the lowest.", "r²SCAN can give a metal moments that are too large, or that the real one lacks, and can choose the wrong order.", "The moment on Ce is the spin alone, without the orbital moment, which opposes the spin and is usually larger."], "structure": {"cell": {"a": 4.148, "c": 10.889}, "sites": [["Ce", "2a", 0, 0, 0], ["Mg", "2c", 0, 0.5, 0.25], ["Pd", "2d", 0, 0.5, 0.75], ["Si", "4e", 0, 0, 0.3918]], "relaxed_in": "r²SCAN", "before_relaxation": {"source": "a guess, made by putting other elements into another crystal's structure, and relaxing or resizing it with learned potentials", "space_group": "I-4m2", "cell": {"a": 4.116, "c": 10.953}, "sites": [["Ce", "2a", 0, 0, 0], ["Mg", "2c", 0, 0.5, 0.25], ["Pd", "2d", 0, 0.5, 0.75], ["Si", "4e", 0, 0, 0.3927]]}}, "values": {"formation_energy_eV_per_atom": -0.777, "energy_above_hull_meV_per_atom": 0, "cohesive_energy_eV_per_atom": 4.6, "band_gap_eV": 0.0, "states_at_fermi_level_per_eV_per_atom": 0.3, "unenhanced_sommerfeld_coefficient_mJ_per_K2_per_mol_of_atoms": 0.71, "density_g_per_cm3": 5.8, "volume_Å3_per_atom": 18.73, "magnetic_order": "antiferromagnetic", "kind_of_order_is_decided_in_this_method": true, "net_moment_μB_per_formula_unit": 0.0, "dimensions_of_bonding": 3, "is_polar": false, "nearest_neighbours_Å": {"Si–Si": 2.36, "Mg–Si": 2.59, "Pd–Si": 2.59, "Ce–Si": 3.16}, "neighbours": {"Ce": "8 Si at 3.16 Å, 4 Mg at 3.42 Å and 4 Pd at 3.42 Å", "Mg": "4 Si at 2.59 Å, 4 Pd at 2.93 Å and 4 Ce at 3.42 Å", "Pd": "4 Si at 2.59 Å, 4 Mg at 2.93 Å and 4 Ce at 3.42 Å", "Si": "1 Si at 2.36 Å, 2 Mg at 2.59 Å, 2 Pd at 2.59 Å and 4 Ce at 3.16 Å"}, "lowest_mixture_of_other_formulas": [{"formula": "Ce2PdSi3", "space_group": "P6/mmm", "share_of_atoms": 0.6, "formation_energy_eV_per_atom": -0.934, "structure_is_by_analogy": true}, {"formula": "Mg4Pd4Si3", "space_group": "C2/c", "share_of_atoms": 0.22, "formation_energy_eV_per_atom": -0.617, "structure_is_by_analogy": true}, {"formula": "Mg2Si", "space_group": "Fm-3m", "share_of_atoms": 0.12, "formation_energy_eV_per_atom": -0.204, "structure_is_from": "the Materials Project"}, {"formula": "Mg2Pd", "space_group": "Fd-3m", "share_of_atoms": 0.06, "formation_energy_eV_per_atom": -0.528, "structure_is_from": "the Materials Project"}], "energy_above_that_mixture_meV_per_atom": -24}, "notes_on_the_results": {"notes": ["The formation energy is relative to fcc Ce, hcp Mg, fcc Pd (ferromagnetic in r²SCAN, unlike the real metal; the moments lower that metal by about 10 meV per Pd atom) and diamond Si.", "The relaxed crystal is itself among the listed phases, one built by analogy with a form of CePdCuSi₂."]}, "run_times": {"relaxation_and_ground_state": ["The learned potential PET-MAD, first guess at the structure, which DFT may not use (5 atoms): 13 s on 4 vCPUs (AMD EPYC).", "r²SCAN single point, 9 runs: from 9 s (5 atoms, 400 k-points, light settings) to 65 s (5 atoms, 1,152 k-points, spin-polarised) on 4 vCPUs (Intel Xeon), summing to 4.2 min.", "r²SCAN single point, 2 runs (10 atoms, spin-polarised): 26 s (288 k-points, light settings) and 31 s (576 k-points) on 16 vCPUs (Intel Xeon).", "r²SCAN relaxation (5 atoms, 400 k-points, spin-polarised, 6 steps): 23 s on 4 vCPUs (Intel Xeon).", "r²SCAN single point with band energies (10 atoms, 576 k-points, bands at 314 k-points, spin-polarised): 92 s on 16 vCPUs (Intel Xeon).", "Together these used 59 vCPU-minutes."]}}